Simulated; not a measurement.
{"material": "amorphous SiO₂/largely crystalline HfO₂ with an oxide layer of 75% Eu and 25% Rb", "family": "dipole layers between amorphous silica and largely crystalline hafnia", "design": {"dopant": "Rb", "codopant": "Eu", "share": 75}, "added_cations_1e14_per_cm2": {"Eu": 5.44, "Rb": 1.81}, "method": "Learned potentials made this structure. NEP89 quenched the two films, and PET-MAD relaxed them, and then, with every mass set to 25 u, melted the middle of the stack at 5000 K, held it at 3200 K for 4.5 ps, cooled it to 1400 K in 9 ps and then to 100 K, and relaxed it. r²SCAN in VASP at 420 eV (PAW, Γ point, dipole correction) then relaxed it for up to 12 steps, towards 0.12 eV/Å. Atoms tagged 0 stayed where the potentials put them, and those tagged 2 moved as one body. A threshold shift is the vacuum step of a blank, which is the same stack with a layer of HfO₂, less this stack's. The learned potential is poor for open 4f shells, so it melted Y in place of Eu, and only the DFT relaxation tells the two apart. There Eu is trivalent, with its 4f electrons held in the core, so their levels are left out of the gap. Our DFT code has no PAW file of Eu, Gd or Yb with 4f in the core, so VASP calculated these cells. The undoped ones are our DFT code's.", "check_against_measurements": "This method missed its check: for six elements, differences between mean shifts were 0.32 V off, where 0.25 was allowed and predicting no change gives 0.44. That supports a large change's direction, and not its size. The other quantities are unchecked. No measured shift was compared for Eu. No measured shift was compared for Rb.", "limits": "There is no silicon channel, gate metal or fixed charge, and the layer was put at the interface by hand. The potentials have no explicit long-range electrostatics. PET-MAD's energies favour large dipoles more than r²SCAN's do, so it probably exaggerates differences between layers. The slab's free faces can set its gap. The melt's height is fixed by an assumed volume for each oxide, which the added thickness mostly repeats.", "note": "This is one small glass. Its step scatters from glass to glass by 0.6 to 1.2 V, depending on the layer, so only the mean of many is a prediction. A state's shares are of its weight inside VASP's PAW spheres, and another division would give other shares.", "zero_of_the_shifts": "The blank only adds HfO₂ to HfO₂, which should shift nothing, yet its vacuum step lies 0.26 ± 0.05 V from that of the stack with no layer, for an unknown cause. So the zero of these shifts is unsure by about that much, and those from the blank were mostly more negative than the measured ones.", "threshold_shift_of_all_cells_V": {"mean": -0.809, "standard_error": 0.083, "cells": 127, "mean_from_the_stack_with_no_layer": -0.547}, "r2SCAN": {"vacuum_step_hafnia_less_silica_eV": -0.045, "slab_gap_eV": 3.538, "highest_filled_state_shares": {"Si": 0.01, "O": 0.95, "Hf": 0.02, "Eu": 0.02, "Rb": 0.01}, "lowest_empty_state_shares": {"Si": 0.2, "O": 0.38, "Hf": 0.03, "Eu": 0.39, "Rb": 0.01}, "threshold_shift_V": -1.93, "largest_force_left_eV_per_angstrom": 0.124, "dopants": {"Eu": {"effective_coordination_number": 4.7, "oxygen_bond_angstrom": 2.27, "share_of_its_oxygens_on_Si": 0.65, "share_of_its_oxygens_on_Hf": 0.46}, "Rb": {"effective_coordination_number": 6.28, "oxygen_bond_angstrom": 2.919, "share_of_its_oxygens_on_Si": 0.85, "share_of_its_oxygens_on_Hf": 0.23}}, "Si_O_Si_bridges": 40, "oxygens_on_one_Si": 16, "O_O_bonds": 0}, "structure_from_the_learned_potentials": {"cell_angstrom": [10.5, 10.5, 30.0], "elements": "Si Si O O O Si O Si Si O O Si O O Si O O O O O O Si O O Si Si Si Si O O O Si O O O O Si O Si O O O O O Si O O O Si O O Si O Si O O Si O O O Si O Si O O O O O Si O Si O O O O Hf O Hf O Hf O O Hf O Hf Hf O O Hf O O O Hf O Hf O Hf O O O Hf O Hf O Hf Hf O Hf O O O O O O O O O O O O Hf O O O O Hf Hf O O Hf O O O Hf Hf Hf O Hf O O Hf O O O O Eu O Eu Eu O Rb Eu O O O O Rb Eu O Eu O O", "tags": "011011000100011110110110101111011001110111111100100100111010000011000100212111112222122221121212211111221112212111212121221212121222212221112211111111111111111111", "positions_angstrom": [[5.265, 9.789, 6.543], [7.676, 5.688, 9.642], [0.706, 9.084, 11.582], [4.364, 3.748, 6.948], [8.732, 5.113, 10.751], [4.334, 9.578, 15.679], [2.082, 4.79, 7.598], [4.171, 7.804, 8.556], [0.012, 1.104, 7.27], [3.773, 8.155, 15.251], [4.382, 6.175, 8.276], [0.307, 8.926, 6.278], [2.952, 1.602, 7.753], [9.881, 2.736, 11.132], [9.574, 9.181, 11.456], [3.092, 0.242, 15.833], [7.174, 2.089, 18.594], [5.263, 8.869, 7.92], [6.403, 3.131, 11.255], [9.289, 0.269, 11.752], [6.665, 4.502, 9.068], [4.088, 8.154, 11.737], [1.806, 2.922, 9.503], [0.81, 10.486, 6.382], [10.231, 1.581, 12.224], [8.231, 9.89, 6.515], [0.342, 7.34, 17.016], [6.959, 7.568, 12.003], [5.587, 10.275, 14.976], [1.28, 1.032, 12.187], [0.596, 0.721, 8.768], [6.045, 5.362, 14.095], [7.294, 4.258, 13.859], [3.448, 6.298, 5.907], [4.139, 8.991, 5.617], [8.373, 8.391, 12.316], [1.94, 10.193, 11.545], [6.712, 1.841, 13.496], [2.056, 1.378, 9.086], [3.637, 6.752, 12.332], [9.288, 8.497, 10.032], [9.996, 2.131, 13.708], [6.887, 6.798, 10.571], [4.774, 2.175, 16.427], [10.164, 4.305, 10.711], [2.586, 2.917, 14.826], [1.498, 8.148, 5.487], [10.365, 4.466, 9.075], [6.331, 3.225, 12.879], [6.758, 9.815, 5.856], [2.825, 8.132, 7.698], [5.577, 3.637, 9.922], [8.307, 6.558, 8.368], [2.994, 7.885, 6.09], [3.984, 8.101, 10.102], [2.633, 0.324, 10.17], [3.226, 1.938, 15.987], [8.932, 0.849, 6.907], [3.19, 9.435, 12.222], [9.318, 9.075, 5.589], [3.603, 5.219, 7.168], [0.397, 2.699, 7.159], [4.455, 2.186, 7.554], [5.073, 0.924, 6.717], [4.209, 4.275, 10.389], [0.887, 4.864, 11.576], [5.297, 2.321, 8.953], [10.45, 8.149, 7.697], [1.056, 3.74, 8.268], [5.672, 8.57, 11.996], [9.045, 8.014, 8.526], [8.076, 9.159, 7.948], [2.142, 5.764, 24.453], [5.224, 9.24, 17.156], [9.138, 5.764, 24.45], [9.062, 8.535, 19.133], [5.654, 7.178, 20.626], [3.928, 6.073, 20.396], [8.504, 0.64, 16.07], [7.383, 0.807, 20.378], [9.131, 2.955, 24.509], [2.137, 0.514, 24.459], [0.389, 1.806, 24.087], [0.393, 0.552, 22.504], [9.064, 3.279, 18.819], [9.145, 9.643, 22.99], [9.143, 0.515, 24.461], [0.388, 3.278, 22.701], [3.89, 7.054, 24.085], [7.394, 4.619, 18.89], [3.841, 9.978, 19.094], [5.64, 8.204, 24.512], [7.426, 6.038, 20.369], [5.636, 0.514, 24.446], [2.279, 8.702, 19.192], [7.398, 0.547, 22.503], [2.141, 4.392, 22.982], [9.133, 4.664, 20.795], [2.238, 4.659, 20.724], [2.078, 9.964, 20.895], [5.711, 3.402, 19.305], [5.733, 9.89, 20.831], [9.135, 4.389, 22.984], [7.376, 5.8, 22.503], [0.34, 5.788, 20.325], [3.759, 0.93, 20.437], [0.462, 9.706, 18.914], [5.633, 4.394, 22.986], [2.142, 2.956, 24.51], [9.164, 7.186, 20.635], [2.14, 8.206, 24.511], [3.992, 7.432, 18.752], [0.26, 6.224, 15.888], [1.927, 1.942, 20.211], [7.394, 8.524, 22.7], [10.125, 1.519, 18.495], [5.635, 5.762, 24.464], [9.085, 9.886, 20.768], [3.878, 0.545, 22.498], [5.692, 1.942, 20.741], [5.641, 9.635, 22.982], [5.633, 2.954, 24.51], [2.05, 7.146, 20.414], [3.891, 8.52, 22.692], [10.414, 6.889, 18.565], [3.885, 1.805, 24.079], [2.425, 3.567, 18.79], [3.887, 3.268, 22.685], [9.036, 2.007, 20.582], [7.389, 7.053, 24.087], [0.393, 8.524, 22.69], [0.394, 5.801, 22.498], [7.383, 3.274, 22.691], [0.27, 0.779, 20.332], [0.393, 7.058, 24.081], [2.142, 9.642, 22.984], [3.894, 5.797, 22.501], [5.66, 8.69, 19.164], [5.677, 4.667, 20.901], [4.206, 4.803, 18.845], [7.386, 1.808, 24.081], [9.145, 8.204, 24.513], [0.395, 4.215, 18.944], [5.5, 5.737, 15.51], [7.353, 7.452, 18.782], [3.011, 4.771, 12.042], [4.031, 2.303, 18.96], [0.033, 0.296, 16.871], [6.394, 0.65, 16.852], [9.769, 8.612, 16.924], [7.544, 8.173, 15.435], [8.346, 2.462, 14.955], [6.672, 6.606, 13.26], [7.383, 9.968, 18.761], [2.356, 4.912, 17.189], [9.38, 3.398, 16.685], [6.554, 0.36, 10.685], [0.895, 4.069, 15.935], [1.84, 7.975, 17.265], [3.744, 6.552, 16.698], [5.056, 4.305, 13.191], [1.972, 2.216, 17.139]]}, "structure_after_r2SCAN": {"cell_angstrom": [10.5, 10.5, 30.0], "elements": "Si Si O O O Si O Si Si O O Si O O Si O O O O O O Si O O Si Si Si Si O O O Si O O O O Si O Si O O O O O Si O O O Si O O Si O Si O O Si O O O Si O Si O O O O O Si O Si O O O O Hf O Hf O Hf O O Hf O Hf Hf O O Hf O O O Hf O Hf O Hf O O O Hf O Hf O Hf Hf O Hf O O O O O O O O O O O O Hf O O O O Hf Hf O O Hf O O O Hf Hf Hf O Hf O O Hf O O O O Eu O Eu Eu O Rb Eu O O O O Rb Eu O Eu O O", "tags": "011011000100011110110110101111011001110111111100100100111010000011000100212111112222122221121212211111221112212111212121221212121222212221112211111111111111111111", "positions_angstrom": [[5.265, 9.789, 6.543], [7.659, 5.694, 9.63], [0.682, 9.072, 11.589], [4.364, 3.748, 6.948], [8.699, 5.11, 10.74], [4.305, 9.37, 15.452], [2.082, 4.79, 7.598], [4.171, 7.804, 8.556], [0.012, 1.104, 7.27], [3.688, 7.98, 14.989], [4.382, 6.175, 8.276], [0.307, 8.926, 6.278], [2.952, 1.602, 7.753], [9.83, 2.703, 11.085], [9.551, 9.172, 11.455], [3.115, 0.102, 15.59], [7.202, 1.945, 18.442], [5.263, 8.869, 7.92], [6.412, 3.096, 11.211], [9.274, 0.26, 11.762], [6.665, 4.502, 9.068], [4.04, 8.101, 11.733], [1.805, 2.92, 9.503], [0.81, 10.486, 6.382], [10.22, 1.577, 12.194], [8.231, 9.89, 6.515], [0.365, 7.212, 16.868], [6.93, 7.551, 11.975], [5.596, 10.032, 14.779], [1.266, 1.026, 12.147], [0.596, 0.721, 8.768], [6.118, 5.292, 14.034], [7.353, 4.195, 13.735], [3.448, 6.298, 5.907], [4.139, 8.991, 5.617], [8.331, 8.388, 12.282], [1.925, 10.17, 11.533], [6.622, 1.763, 13.433], [2.056, 1.378, 9.086], [3.58, 6.673, 12.248], [9.292, 8.5, 10.023], [10.014, 2.132, 13.685], [6.863, 6.816, 10.525], [4.789, 2.059, 16.195], [10.114, 4.284, 10.705], [2.657, 2.803, 14.547], [1.498, 8.148, 5.487], [10.365, 4.466, 9.075], [6.334, 3.172, 12.827], [6.758, 9.815, 5.856], [2.825, 8.132, 7.698], [5.571, 3.636, 9.912], [8.307, 6.558, 8.368], [2.994, 7.885, 6.09], [3.952, 8.123, 10.089], [2.633, 0.319, 10.168], [3.252, 1.806, 15.73], [8.932, 0.849, 6.907], [3.161, 9.399, 12.217], [9.318, 9.075, 5.589], [3.603, 5.219, 7.168], [0.397, 2.699, 7.159], [4.455, 2.186, 7.554], [5.073, 0.924, 6.717], [4.192, 4.245, 10.389], [0.802, 4.818, 11.623], [5.297, 2.321, 8.953], [10.45, 8.149, 7.697], [1.056, 3.74, 8.268], [5.62, 8.508, 11.996], [9.045, 8.014, 8.526], [8.076, 9.159, 7.948], [2.149, 5.628, 24.254], [5.155, 8.945, 16.942], [9.145, 5.628, 24.251], [9.07, 8.381, 18.97], [5.669, 7.02, 20.443], [3.929, 5.901, 20.226], [8.521, 0.463, 15.954], [7.39, 0.66, 20.202], [9.138, 2.818, 24.31], [2.144, 0.377, 24.26], [0.396, 1.669, 23.888], [0.4, 0.416, 22.305], [9.082, 3.144, 18.719], [9.152, 9.506, 22.791], [9.15, 0.379, 24.262], [0.395, 3.142, 22.502], [3.897, 6.917, 23.887], [7.397, 4.466, 18.741], [3.864, 9.847, 18.895], [5.646, 8.067, 24.314], [7.435, 5.892, 20.191], [5.642, 0.377, 24.247], [2.295, 8.566, 19.067], [7.405, 0.41, 22.304], [2.148, 4.255, 22.783], [9.14, 4.517, 20.604], [2.272, 4.506, 20.527], [2.114, 9.829, 20.714], [5.717, 3.253, 19.133], [5.729, 9.743, 20.65], [9.142, 4.253, 22.785], [7.383, 5.664, 22.305], [0.359, 5.64, 20.146], [3.777, 0.788, 20.246], [0.482, 9.554, 18.782], [5.64, 4.257, 22.787], [2.149, 2.819, 24.311], [9.178, 7.029, 20.447], [2.147, 8.07, 24.313], [3.972, 7.299, 18.668], [0.297, 6.152, 15.681], [1.943, 1.78, 19.997], [7.401, 8.388, 22.502], [10.17, 1.396, 18.344], [5.642, 5.625, 24.265], [9.085, 9.745, 20.573], [3.885, 0.408, 22.299], [5.698, 1.791, 20.547], [5.648, 9.499, 22.784], [5.64, 2.818, 24.311], [2.03, 6.988, 20.243], [3.898, 8.384, 22.494], [10.425, 6.712, 18.391], [3.892, 1.668, 23.881], [2.435, 3.412, 18.595], [3.894, 3.132, 22.486], [9.044, 1.85, 20.421], [7.396, 6.917, 23.889], [0.4, 8.388, 22.492], [0.401, 5.665, 22.3], [7.39, 3.138, 22.492], [0.279, 0.637, 20.162], [0.4, 6.921, 23.883], [2.149, 9.505, 22.785], [3.901, 5.661, 22.303], [5.66, 8.516, 19.023], [5.664, 4.521, 20.712], [4.214, 4.661, 18.651], [7.392, 1.671, 23.883], [9.152, 8.067, 24.314], [0.423, 4.049, 18.811], [5.644, 5.649, 15.477], [7.368, 7.302, 18.618], [2.95, 4.627, 12.123], [4.043, 2.156, 18.765], [0.14, 0.157, 16.697], [6.348, 0.446, 16.71], [9.778, 8.465, 16.807], [7.57, 7.978, 15.414], [8.293, 2.363, 14.952], [6.703, 6.542, 13.194], [7.347, 9.8, 18.598], [2.342, 4.752, 17.012], [9.383, 3.318, 16.611], [6.446, 0.338, 10.832], [0.86, 3.946, 15.685], [1.849, 7.877, 17.134], [3.775, 6.427, 16.582], [5.086, 4.256, 13.175], [1.996, 2.067, 16.878]]}, "run_times": ["melt and quench of 2 cells with the learned potential PET-MAD, 64 runs (162 atoms): 2,958 to 5,435 s each on 4 vCPUs (AMD EPYC, Intel Xeon).", "r²SCAN relaxation in VASP, 127 runs (162 atoms): 1,085 to 6,194 s each on 16 vCPUs (AMD EPYC, Intel Xeon).", "HSE06 single point in VASP, 4 runs (162 atoms): 1,265 to 1,934 s each on 16 vCPUs (AMD EPYC, Intel Xeon)."]}